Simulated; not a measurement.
{"formula": "Zr3Ru", "space_group": "Immm", "property": "plasma frequency and Fermi velocity", "method": {"name": "r²SCAN", "program": "The DFT code and BoltzTraP2 26.3.1", "known_error": "In our tests on 28 metals, its plasma frequencies missed the measured ones by 13% in the median and were mostly too high, most of all in the magnets Fe and FeSn, at 1.7 and 2.6 times the measured."}, "notes": ["BoltzTraP2 interpolated the bands from 1173 irreducible k-points. The sums over the Fermi surface are at 300 K, without spin–orbit coupling. The plasma frequency is Drude's, unscreened. All electrons are taken to have one mean free path λ, which isn't calculated. Correlations that make electrons heavier are left out."], "structure": {"cell": {"a": 3.337, "b": 4.907, "c": 9.821}, "sites": [["Zr", "2a", 0, 0, 0], ["Zr", "4j", 0.5, 0, 0.2786], ["Ru", "2c", 0.5, 0.5, 0]], "relaxed_in": "r²SCAN", "starting_structure": "a calculated one from the Alexandria database"}, "values": {"plasma_frequency_eV": 4.23, "rms_fermi_velocity_1e5_m_per_s": 3.8, "resistivity_times_mean_free_path_1e-16_ohm_m2": 11.3, "lowest_plasma_frequency_eV": 3.77, "highest_plasma_frequency_eV": 4.6, "resistivity_times_mean_free_path_along_best_axis_1e-16_ohm_m2": 9.56, "resistivity_times_mean_free_path_along_worst_axis_1e-16_ohm_m2": 13.7}, "ground_state": {"method": "r²SCAN", "program": "dft", "energy_above_hull_meV_per_atom": 38, "magnetic_order": "none"}, "notes_on_the_results": {"notes": ["The plasma frequency is 4.60 eV along a, 4.29 along b and 3.77 along c, with a root mean square of 4.23. On their own k-mesh, these sums have 0.95 states per eV and atom at the Fermi level.", "The resistivity times λ is 9.56 × 10⁻¹⁶ Ω m² along a, 11.3 along b and 13.7 along c, with a harmonic mean of 11.3."]}, "run_times": {"this_property": ["r²SCAN single point with band energies, 4 runs (4 atoms, 540 k-points): from 13 s (bands at 159 k-points) to 20 s (bands at 320 k-points) on 4 vCPUs (AMD EPYC), summing to 66 s.", "r²SCAN single point with band energies (4 atoms, 540 k-points, bands at 1,173 k-points): 9 s on 16 vCPUs (AMD EPYC).", "BoltzTraP2, band interpolation and Boltzmann transport, 3 runs (4 atoms, 4 bands): from 5 s (159 irreducible k-points) to 9 s (1,173 irreducible k-points) on 4 vCPUs (Intel Xeon), summing to 19 s.", "Together these used 8.1 vCPU-minutes."]}}